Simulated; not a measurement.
{"formula": "Mn2Te3", "space_group": "P2_1/m", "property": "Bader charges", "method": {"name": "r²SCAN, with Bader's analysis of the density", "program": "our DFT code", "known_error": "In our tests on over 100 crystals, our DFT code's and VASP's mean charges of an element differed by 0.01 e in the median, and by about 0.3 e at most, in perchlorates, where our DFT code's match a calculation with all the electrons."}, "notes": ["Sites are numbered by element in the order of the structure's list, and are given only where an element's atoms differ by 0.05 e or more.", "A Bader charge is not an oxidation state: in a salt it's usually smaller, and in an alloy it also counts how the atoms share the space.", "Our own script averages the atoms' charges, and gives any maximum of the density on a bond between two like atoms of a non-metal or metalloid to those atoms.", "Electrons between the atoms, as in an electride, count as an atom's unless the density has a maximum there.", "The values leave out spin–orbit coupling.", "The remaining notes are on the crystal's structure and ground state.", "r²SCAN can give a metal moments that are too large, or that the real one lacks, and can choose the wrong order.", "r²SCAN's large moments on Mn made several metals' volumes over 5% too large in our tests."], "caution": "The crystal's structure or ground state is in some doubt; see the notes after the results.", "structure": {"cell": {"a": 7.048, "b": 4.053, "c": 9.617, "beta": 103.12}, "sites": [["Mn", "2e", 0.1399, 0.25, 0.157], ["Mn", "2e", 0.275, 0.25, 0.5125], ["Te", "2e", 0.5243, 0.25, 0.32], ["Te", "2e", 0.7635, 0.25, 1.0067], ["Te", "2e", 0.9613, 0.25, 0.6555]], "relaxed_in": "r²SCAN", "starting_structure": "a calculated one from the Alexandria database"}, "values": {"mean_charges_e": {"Mn": 0.95, "Te": -0.63}, "charges_of_unlike_sites_e": {"Te1": -0.67, "Te2": -0.52, "Te3": -0.7}, "mean_basin_volumes_Å3": {"Mn": 13.1, "Te": 35.8}}, "ground_state": {"method": "r²SCAN", "program": "our DFT code", "energy_above_hull_meV_per_atom": 38, "magnetic_order": "ferromagnetic"}, "notes_on_the_results": {"notes": ["The remaining notes are on the crystal's structure and ground state.", "Another structure of this formula, one built by analogy with a form of Cr₂Te₃, in space group P-31c, lies 8 meV per atom below the crystal."]}, "run_times": {"this_property": ["Our DFT code, r²SCAN single point with Bader charges (10 atoms, 336 k-points, spin-polarised): 44 s on 16 vCPUs (AMD EPYC)."]}}